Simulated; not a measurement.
{"formula": "C10H10ClFN2OS", "space_group": "P-1", "property": "electric field gradients and quadrupole couplings", "method": {"name": "r²SCAN+rVV10", "program": "dft", "known_error": "In our tests on 74 crystals, 83 quadrupole couplings of various elements lay typically 10% from the measured ones, and within 25% four times in five, though small ones can be far off."}, "notes": ["The gradients are for atoms at rest. Vzz is the tensor's principal value of largest size. A coupling is the size of eQVzz/h, for the isotope's tabulated quadrupole moment Q (Stone, IAEA, INDC(NDS)-0833, 2021). A site's number counts its element's sites in the structure's order.", "Our tests had no ²H, and no ¹⁴N in a molecule. Where water or a CH₃, NH₃ or NH₄ group turns, a measured coupling is an average, and can be far smaller.", "The remaining notes are on the crystal's structure and ground state.", "In a crystal of molecules, the gap in r²SCAN+rVV10 was typically 35 to 45% narrower than by G₀W₀ in our tests."], "caution": "Some of these results are doubtful; see the notes after them.", "structure": {"cell": {"a": 5.237, "b": 8.733, "c": 11.843, "alpha": 99.83, "beta": 93.37, "gamma": 92.35}, "sites": [["C", "2i", 0.0011, 0.2674, 0.3692], ["C", "2i", 0.0599, 0.8342, 0.7327], ["C", "2i", 0.0973, 0.1692, 0.1777], ["C", "2i", 0.212, 0.3708, 0.3839], ["C", "2i", 0.2378, 0.8053, 0.2402], ["C", "2i", 0.3123, 0.2726, 0.1894], ["C", "2i", 0.3546, 0.645, 0.9342], ["C", "2i", 0.3664, 0.8054, 0.1297], ["C", "2i", 0.3663, 0.9131, 0.3423], ["C", "2i", 0.3696, 0.3735, 0.2938], ["H", "2i", 0.0517, 0.0908, 0.0968], ["H", "2i", 0.0405, 0.84, 0.2272], ["H", "2i", 0.1166, 0.6221, 0.0607], ["H", "2i", 0.2258, 0.9144, 0.7429], ["H", "2i", 0.221, 0.6862, 0.2574], ["H", "2i", 0.254, 0.448, 0.4652], ["H", "2i", 0.2469, 0.924, 0.4148], ["H", "2i", 0.4148, 0.0281, 0.3238], ["H", "2i", 0.4035, 0.1718, 0.0273], ["H", "2i", 0.4645, 0.5466, 0.6956], ["O", "2i", 0.4574, 0.1018, 0.881], ["N", "2i", 0.2623, 0.6937, 0.0414], ["N", "2i", 0.4569, 0.2625, 0.0927], ["S", "2i", 0.2241, 0.4807, 0.8546], ["Cl", "2i", 0.338, 0.1622, 0.6097], ["F", "2i", 0.1509, 0.7349, 0.5427]], "relaxed_in": "r²SCAN+rVV10", "starting_structure": "a measured one from the Crystallography Open Database"}, "values": {"sites": {"C1": {"Vzz_1e21_V_per_m2": -4.34, "asymmetry": 0.9}, "C2": {"Vzz_1e21_V_per_m2": 2.49, "asymmetry": 0.17}, "C3": {"Vzz_1e21_V_per_m2": 2.06, "asymmetry": 0.39}, "C4": {"Vzz_1e21_V_per_m2": 2.44, "asymmetry": 0.14}, "C5": {"Vzz_1e21_V_per_m2": 0.94, "asymmetry": 0.54}, "C6": {"Vzz_1e21_V_per_m2": -2.85, "asymmetry": 0.24}, "C7": {"Vzz_1e21_V_per_m2": -2.12, "asymmetry": 0.85}, "C8": {"Vzz_1e21_V_per_m2": 3.82, "asymmetry": 0.67}, "C9": {"Vzz_1e21_V_per_m2": 4.84, "asymmetry": 0.28}, "C10": {"Vzz_1e21_V_per_m2": 2.68, "asymmetry": 0.42}, "H1": {"Vzz_1e21_V_per_m2": 2.89, "asymmetry": 0.08, "isotope": "2H", "quadrupole_coupling_size_MHz": 0.2, "highest_NQR_line_MHz": 0.154}, "H2": {"Vzz_1e21_V_per_m2": 2.62, "asymmetry": 0.05, "isotope": "2H", "quadrupole_coupling_size_MHz": 0.181, "highest_NQR_line_MHz": 0.138}, "H3": {"Vzz_1e21_V_per_m2": 2.86, "asymmetry": 0.22, "isotope": "2H", "quadrupole_coupling_size_MHz": 0.198, "highest_NQR_line_MHz": 0.159}, "H4": {"Vzz_1e21_V_per_m2": 2.84, "asymmetry": 0.06, "isotope": "2H", "quadrupole_coupling_size_MHz": 0.196, "highest_NQR_line_MHz": 0.15}, "H5": {"Vzz_1e21_V_per_m2": 2.66, "asymmetry": 0.06, "isotope": "2H", "quadrupole_coupling_size_MHz": 0.184, "highest_NQR_line_MHz": 0.141}, "H6": {"Vzz_1e21_V_per_m2": 2.9, "asymmetry": 0.07, "isotope": "2H", "quadrupole_coupling_size_MHz": 0.2, "highest_NQR_line_MHz": 0.154}, "H7": {"Vzz_1e21_V_per_m2": 2.74, "asymmetry": 0.06, "isotope": "2H", "quadrupole_coupling_size_MHz": 0.19, "highest_NQR_line_MHz": 0.145}, "H8": {"Vzz_1e21_V_per_m2": 2.76, "asymmetry": 0.06, "isotope": "2H", "quadrupole_coupling_size_MHz": 0.191, "highest_NQR_line_MHz": 0.146}, "H9": {"Vzz_1e21_V_per_m2": 2.86, "asymmetry": 0.24, "isotope": "2H", "quadrupole_coupling_size_MHz": 0.198, "highest_NQR_line_MHz": 0.16}, "H10": {"Vzz_1e21_V_per_m2": 2.83, "asymmetry": 0.07, "isotope": "2H", "quadrupole_coupling_size_MHz": 0.195, "highest_NQR_line_MHz": 0.15}, "O": {"Vzz_1e21_V_per_m2": -14.8, "asymmetry": 0.16, "isotope": "17O", "quadrupole_coupling_size_MHz": 9.16, "highest_NQR_line_MHz": 2.73}, "N1": {"Vzz_1e21_V_per_m2": -6.52, "asymmetry": 0.52, "isotope": "14N", "quadrupole_coupling_size_MHz": 3.22, "highest_NQR_line_MHz": 2.84}, "N2": {"Vzz_1e21_V_per_m2": -6.01, "asymmetry": 0.61, "isotope": "14N", "quadrupole_coupling_size_MHz": 2.97, "highest_NQR_line_MHz": 2.68}, "S": {"Vzz_1e21_V_per_m2": 20.1, "asymmetry": 0.82, "isotope": "33S", "quadrupole_coupling_size_MHz": 33.7, "highest_NQR_line_MHz": 18.6}, "Cl": {"Vzz_1e21_V_per_m2": 34.7, "asymmetry": 0.03, "Vzz_axis": "towards a neighbouring C", "isotope": "35Cl", "quadrupole_coupling_size_MHz": 68.5, "highest_NQR_line_MHz": 34.3}, "F": {"Vzz_1e21_V_per_m2": 27.3, "asymmetry": 0.17}}}, "ground_state": {"method": "r²SCAN+rVV10", "program": "dft", "energy_above_hull_meV_per_atom": 263, "magnetic_order": "none"}, "notes_on_the_results": {"notes": ["By Löwdin's projections, Cl's p orbital along the axis of Vzz holds 1.30 electrons, and the two across it 1.96 each on average. These counts move charge from anions to cations, so they compare only between sites with like neighbours, and to about 0.03 electron. In our tests such counts followed large changes of a gradient, but not always those of about 10%.", "Where the asymmetry is near 1, Vzz's sign and axis say little.", "The remaining notes are on the crystal's structure and ground state.", "Its volume ends 7% smaller than in the measured structure from which it began. The calculation leaves out thermal and zero-point expansion."]}, "run_times": {"this_property": ["r²SCAN+rVV10 single point with electric field gradients (52 atoms, 84 k-points): 25 s on 16 vCPUs (Intel Xeon).", "r²SCAN+rVV10 single point (52 atoms, 84 k-points): 37 s on 16 vCPUs (Intel Xeon).", "Together these used 17 vCPU-minutes."]}}